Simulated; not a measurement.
{"formula": "KNa2GdI6", "space_group": "C2", "property": "effective masses", "method": {"name": "r²SCAN+rVV10 without spin–orbit coupling or phonons, as the bare bands' conductivity masses, averaged over each edge's carriers at 300 K", "program": "The DFT code and BoltzTraP2 26.3.1"}, "notes": ["A carrier's mass is the harmonic mean over directions.", "The distance to the next band is the least at one k-point, among the states within 0.1 eV of the edge.", "A density-of-states mass is that of one band with both spins which would hold as many carriers.", "Spin–orbit coupling on its heavy atoms can change the masses markedly.", "The moments are held in their order, which a real crystal may have lost at 300 K. Another order, even of nearly the same energy, can halve or double a heavy mass.", "Values are capped at 50 mₑ. A heavier mass is only rough, and the interpolation's noise can make it far too light.", "Coordinates of k are in the reciprocal axes of the conventional cell.", "The remaining notes are on the crystal's structure and ground state.", "The gap of a halide in r²SCAN+rVV10 is typically 25 to 35% too narrow, by our tests.", "With spin–orbit coupling a gap in r²SCAN+rVV10 is usually too narrow, so it needn't be nearer the real one than the gap without.", "r²SCAN+rVV10 can choose the wrong magnetic order, or give one to a crystal that really has none."], "caution": "Some of these results are doubtful; see the notes after them.", "values": {"electron_mass_mₑ": "over 50", "electron_masses_by_direction_mₑ": {"along b": "over 50", "at 9° from a": "over 50", "at 9° from the normal to the ab plane": "over 50"}, "electron_density_of_states_mass_mₑ": 27, "effective_density_of_conduction_states_at_300_K_per_cm3": 3.6e+21, "conduction_bottom_at": "zone-boundary point k = (0.5, 0.5, −0.5)", "distance_to_the_next_conduction_band_of_its_spin_eV": 0.03, "distance_to_the_conduction_bottom_of_the_other_spin_eV": 0.84, "hole_mass_mₑ": 2.0, "hole_masses_by_direction_mₑ": {"at 2° from a": 1.3, "along b": 1.5, "at 2° from the normal to the ab plane": 16}, "hole_density_of_states_mass_mₑ": 2.0, "effective_density_of_valence_states_at_300_K_per_cm3": 7.2e+19, "valence_top_at": "Γ", "distance_to_the_next_valence_band_of_its_spin_eV": 0.01, "distance_to_the_valence_top_of_the_other_spin_eV": 0.08}, "structure": {"cell": {"a": 7.781, "b": 13.53, "c": 8.424, "beta": 108.77}, "sites": [["K", "2a", 0, 0, 0], ["Na", "2b", 0, 0.159, 0.5], ["Na", "2b", 0, 0.4944, 0.5], ["Gd", "2b", 0, 0.8282, 0.5], ["I", "4c", 0.2421, 0.9871, 0.7228], ["I", "4c", 0.2362, 0.6689, 0.7232], ["I", "4c", 0.2453, 0.8252, 0.2785]], "relaxed_in": "r²SCAN+rVV10", "starting_structure": "a calculated one, made by putting other elements into a structure from the Materials Project or the Crystallography Open Database and relaxing it with the learned potential PET-OMat"}, "ground_state": {"method": "r²SCAN+rVV10", "program": "dft", "energy_above_hull_meV_per_atom": 21, "magnetic_order": "ferromagnetic", "kind_of_order_is_decided_in_this_method": false}, "notes_on_the_results": {"notes": ["Electrons, whose edge lies at the zone-boundary point k = (0.5, 0.5, −0.5): 1900 mₑ along b, 2100 at 9° from a and 4700 at 9° from the normal to the ab plane, with a harmonic mean of 2500. Their density-of-states mass, that of one band with both spins which would hold as many carriers as all their valleys do, is 27.4 mₑ. At the edge's own wavevector, the next band of its spin lies 0.05 eV higher. Among the states within 0.1 eV of the edge, that vertical distance falls to about 0.03 eV. The other spin's edge lies about 0.84 eV higher.", "HSE06 puts the conduction bottom at zone-boundary point k = (0, 1, 0), so the electrons' masses may differ from these.", "The conduction bottom is probably gadolinium's empty 4f level, as it chiefly was in 161 of the 162 similar crystals with such heavy electrons whose edges we analysed. The electrons' masses then depend strongly on where that level falls, and in one repeat a second code's was nearly three times as heavy.", "The interpolation failed our checks on a uniform k-mesh of 135 points, so these masses are from one of 360, with any finer points near the band edges.", "The remaining notes are on the crystal's structure and ground state.", "The magnetic order is undecided, since the lowest states are too close to rank with confidence. The spins lie 7.8 Å or more apart and hardly couple, so they would be paramagnetic at all but the lowest temperatures."], "on_the_method": {"known_error": "We have no test on magnets or on bands as narrow as its electrons', whose masses depend strongly on the functional, and whose real carriers often hop as small polarons."}}, "run_times": {"this_property": ["r²SCAN+rVV10 single point with band energies, 13 runs (10 atoms, 96 k-points, spin-polarised): from 27 s (bands at 1 k-point) to 3.8 min (bands at 687 k-points) on 16 vCPUs (Intel Xeon), summing to 27 min.", "BoltzTraP2, band interpolation and Boltzmann transport (10 atoms, 17 bands, 499 irreducible k-points): 33 s on 4 vCPUs (Intel Xeon).", "BoltzTraP2, band interpolation and Boltzmann transport (10 atoms, 17 bands, 1,863 irreducible k-points): 97 s on 32 vCPUs (AMD EPYC).", "Together these used 8.1 vCPU-hours."]}}